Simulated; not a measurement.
{"formula": "Rh3Cu5", "space_group": "Cmmm", "property": "electric field gradients and quadrupole couplings", "method": {"name": "r²SCAN", "program": "our DFT code", "known_error": "In our tests on 74 crystals, none a known magnet or with a U, 83 quadrupole couplings lay typically 10% from the measured ones, but small ones can be far off, and in four salts with nearly degenerate d orbitals Fe's Mössbauer splittings were mostly 1.6 to 3 times too large."}, "notes": ["The gradients are for atoms at rest. Vzz is the tensor's principal value of largest size. A coupling is the size of eQVzz/h, for the isotope's tabulated quadrupole moment Q (Stone, IAEA, INDC(NDS)-0833, 2021). A site's number counts its element's sites in the structure's order.", "The gradients are those of the magnetic state, whose order, uneven filling of the orbitals or slight distortion can give a site a gradient or an asymmetry that the structure's symmetry forbids. Where it makes a site's atoms differ, the largest is given. An NQR line leaves out the hyperfine field of that order, which would split it.", "The remaining notes are on the crystal's structure and ground state.", "r²SCAN can give a metal moments that are too large, or that the real one lacks, and can choose the wrong order."], "caution": "Some of these results are doubtful; see the notes after them.", "structure": {"cell": {"a": 7.322, "b": 7.418, "c": 3.69}, "sites": [["Rh", "2a", 0, 0, 0], ["Rh", "4j", 0, 0.25, 0.5], ["Cu", "2b", 0.5, 0, 0], ["Cu", "4e", 0.25, 0.25, 0], ["Cu", "4h", 0.2565, 0, 0.5]], "relaxed_in": "r²SCAN", "starting_structure": "a calculated one from the Alexandria database"}, "values": {"sites": {"Rh1": {"Vzz_1e21_V_per_m2": -4.27, "asymmetry": 0.01}, "Rh2": {"Vzz_1e21_V_per_m2": -3.57, "asymmetry": 0.31}, "Cu1": {"Vzz_1e21_V_per_m2": -1.08, "asymmetry": 0.24, "Vzz_axis": "along c", "isotope": "63Cu", "quadrupole_coupling_size_MHz": 5.75, "highest_NQR_line_MHz": 2.9}, "Cu2": {"Vzz_1e21_V_per_m2": 1.19, "asymmetry": 0.2, "Vzz_axis": "at 87° to its shortest bond (to Rh)", "isotope": "63Cu", "quadrupole_coupling_size_MHz": 6.36, "highest_NQR_line_MHz": 3.2}, "Cu3": {"Vzz_1e21_V_per_m2": 1.26, "asymmetry": 0.61, "Vzz_axis": "along c", "isotope": "63Cu", "quadrupole_coupling_size_MHz": 6.71, "highest_NQR_line_MHz": 3.56}}}, "ground_state": {"method": "r²SCAN", "program": "our DFT code", "energy_above_hull_meV_per_atom": 81, "magnetic_order": "ferromagnetic"}, "repeats": [{"of": "a calculation of field gradients", "report": ["Electric field gradients at Cu, by VASP in r²SCAN, for the crystal at rest. Vzz is the tensor's principal value of largest size, in 10²¹ V/m², and η its asymmetry. C_Q is the size of eQVzz/h, for ⁶³Cu, which has spin 3/2 and Q = −220 mb. Every atom is held where it was in our DFT code's calculation of the field gradients.", "Cu1: Vzz = −1.07 along c and η = 0.18, so ⁶³Cu has C_Q = 5.70 MHz and its NQR line at 2.87 MHz.", "Cu2: Vzz = +1.20 at 86° to its shortest bond (to Rh) and η = 0.28, so ⁶³Cu has C_Q = 6.37 MHz and its NQR line at 3.23 MHz.", "Cu3: Vzz = +1.27 along c and η = 0.63, so ⁶³Cu has C_Q = 6.74 MHz and its NQR line at 3.58 MHz.", "Of these sites Cu3 counts, since its gradient is the largest.", "Vzz at other sites: Rh1 −2.86, Rh2 −2.79.", "In our tests in r²SCAN, gradients of over 10²¹ V/m² differed between the two codes by 2.5% in the median, and by 14% or more at one site in ten.", "The number of sites follows from the structure, which the repeat holds, so it isn't checked."]}], "notes_on_the_results": {"notes": ["By Löwdin's projections, Cu1's d orbitals hold 9.77 electrons, and dxy + dx²−y² − (dxz + dyz)/2 − dz² is +0.02, with z along the axis of Vzz; Cu2's d orbitals hold 9.71 electrons, and dxy + dx²−y² − (dxz + dyz)/2 − dz² is −0.03, with z along the axis of Vzz; Cu3's d orbitals hold 9.72 electrons, and dxy + dx²−y² − (dxz + dyz)/2 − dz² is −0.03, with z along the axis of Vzz. These counts move charge from anions to cations, so they compare only between sites with like neighbours, and to about 0.03 electron. A positive imbalance makes Vzz more positive, but uneven p orbitals, which aren't counted, often outweigh it.", "At Rh1 and Rh2, a coarser mesh of k-points may change the gradient by up to a quarter, or by 0.04 × 10²¹ V/m² where it is small.", "The remaining notes are on the crystal's structure and ground state.", "Another structure of this formula, one from Alexandria in space group R-3m, lies 29 meV per atom below the crystal.", "The ground state leaves out spin–orbit coupling, which is strong on Rh, and can change or remove the moments, and with them the order and any gap."]}, "run_times": {"this_property": ["Our DFT code, r²SCAN single point with electric field gradients, 2 runs (8 atoms, spin-polarised): 72 s (3,840 k-points) and 77 s (1,728 k-points) on 16 vCPUs.", "Our DFT code, r²SCAN single point (8 atoms, 896 k-points, spin-polarised): 51 s on 16 vCPUs (Intel Xeon).", "Together these used 53 vCPU-minutes."]}}